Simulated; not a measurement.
{"formula": "Mg3In3Sn2", "space_group": "Pmmm", "property": "electric field gradients and quadrupole couplings", "method": {"name": "r²SCAN", "program": "dft", "known_error": "In our tests on 74 crystals, 83 quadrupole couplings of various elements lay typically 10% from the measured ones, and within 25% four times in five, though small ones can be far off."}, "notes": ["The gradients are for atoms at rest. Vzz is the tensor's principal value of largest size. A coupling is the size of eQVzz/h, for the isotope's tabulated quadrupole moment Q (Stone, IAEA, INDC(NDS)-0833, 2021). A site's number counts its element's sites in the structure's order.", "Spin–orbit coupling is left out, which can move the gradients at and beside In and Sn. In our tests it moved some heavy elements' by next to nothing, and Bi's in Bi₂Se₃ by over half.", "The remaining notes are on the crystal's structure and ground state.", "r²SCAN puts grey tin, the reference for Sn, about 0.1 eV per atom too far below white tin, the metal (against the real difference in Mehl et al., arXiv:2010.07168). So a metal's formation energy can be about 0.1 eV too high for each Sn atom, as our fit to measured intermetallics also finds, with a wide scatter. That changes its energy above the hull only where elemental Sn is a competing phase."], "caution": "Some of these results are doubtful; see the notes after them.", "values": {"sites": {"Mg1": {"Vzz_1e21_V_per_m2": 0.09, "asymmetry": 0.07, "isotope": "25Mg", "quadrupole_coupling_size_MHz": 0.436, "highest_NQR_line_MHz": 0.131}, "Mg2": {"Vzz_1e21_V_per_m2": 0.21, "asymmetry": 0.32, "isotope": "25Mg", "quadrupole_coupling_size_MHz": 1.02, "highest_NQR_line_MHz": 0.3}, "In1": {"Vzz_1e21_V_per_m2": -4.73, "asymmetry": 0.37, "Vzz_axis": "along b", "isotope": "115In", "quadrupole_coupling_size_MHz": 88.3, "highest_NQR_line_MHz": 14.5}, "In2": {"Vzz_1e21_V_per_m2": 4.38, "asymmetry": 0.83, "Vzz_axis": "along c", "isotope": "115In", "quadrupole_coupling_size_MHz": 81.8, "highest_NQR_line_MHz": 12.8}, "In3": {"Vzz_1e21_V_per_m2": -3.31, "asymmetry": 0.89, "Vzz_axis": "along a", "isotope": "115In", "quadrupole_coupling_size_MHz": 61.7, "highest_NQR_line_MHz": 9.6}, "Sn": {"Vzz_1e21_V_per_m2": 9.93, "asymmetry": 0.91}}}, "structure": {"cell": {"a": 4.367, "b": 4.554, "c": 9.631}, "sites": [["Mg", "1a", 0, 0, 0], ["Mg", "2r", 0, 0.5, 0.2494], ["In", "1c", 0, 0, 0.5], ["In", "1f", 0.5, 0.5, 0], ["In", "1h", 0.5, 0.5, 0.5], ["Sn", "2s", 0.5, 0, 0.2366]], "relaxed_in": "r²SCAN", "starting_structure": "a calculated one from the Alexandria database"}, "ground_state": {"method": "r²SCAN", "program": "dft", "energy_above_hull_meV_per_atom": 81, "magnetic_order": "none"}, "notes_on_the_results": {"notes": ["By Löwdin's projections, In1's p orbital along the axis of Vzz holds 0.76 electrons, and the two across it 0.64 each on average; In2's p orbital along the axis of Vzz holds 0.78 electrons, and the two across it 0.96 each on average; In3's p orbital along the axis of Vzz holds 0.76 electrons, and the two across it 0.68 each on average. These counts move charge from anions to cations, so they compare only between sites with like neighbours, and to about 0.03 electron. In our tests an imbalance of under 0.2 electron followed the gradient poorly.", "At Mg1, Mg2 and Sn, a coarser mesh of k-points may change the gradient by up to a quarter, or by 0.04 × 10²¹ V/m² where it is small.", "Where the asymmetry is near 1, Vzz's sign and axis say little."]}, "run_times": {"this_property": ["r²SCAN single point with electric field gradients, 2 runs (8 atoms): 11 s (990 k-points) and 18 s (2,028 k-points) on 16 vCPUs (AMD EPYC).", "r²SCAN single point (8 atoms, 486 k-points): 34 s on 4 vCPUs (AMD EPYC).", "Together these used 10 vCPU-minutes."]}}